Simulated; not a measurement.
{"material": "amorphous Hf₀.₈P₀.₂O₁.₈N₀.₂ on monolayer MoS₂", "family": "amorphous insulators on monolayer channels", "design": {"channel": "MoS2", "host": "Hf", "guest": "P", "share": 0.2, "nitrogen": 0.1}, "what": "one cell of amorphous Hf₀.₈P₀.₂O₁.₈N₀.₂", "formula": "Hf28N7O63P7", "method": "Quenched from the melt with the learned potential PET-MAD, which also gave the vibrations, and relaxed with its cell in r²SCAN (our DFT code). The gap with vibrations is from one snapshot, so its difference from the gap at rest is noisy. A gap is at Γ. It passes over one filled level for every 20 anions, and up to as many empty ones that are spread over fewer than ten atoms. The optical permittivity is from r²SCAN in VASP.", "check_against_measurements": {"summary": "This method failed its check, against 20 barriers for holes by photoemission on MoS₂ and WS₂ of one or more layers. A change of insulator was 1.31 eV off (root mean square), where 0.5 was allowed and predicting no change gives 1.28. The values were 1.0 eV off, and the worst, one each of TiO₂ and ZnO, 2.5 eV. Three changes of channel on silica were 0.95 eV off, against 0.57. Six conduction edges by internal photoemission were from 0.4 eV too low to 1.4 eV too high. These figures are from before hydrogen was tethered to the anions in the melt. The channel's gap, which the barrier for electrons subtracts, is unchecked, as are the density, the permittivity and the bonds.", "properties": {}}, "caveats": ["By our own rule, a cell is partly crystallised if its cations' strongest Bragg peak is over half a perfect crystal's. Glassy ones have 0.15 to 0.4 of it, and some lie between.", "The hybrid's gaps of these glasses can miss those of real films by about 2 eV either way. Silica's is 9.9 eV against a measured 8.9 (Afanas'ev and Stesmans, 2000)."], "quench_ps": 13.8, "partly_crystallised": false, "density_g_cm3": 6.808, "optical_permittivity_zz": 3.486, "gap_ev": {"r2scan": 3.975, "hse06": 4.918, "dielectric_dependent_pbe0": 5.992, "dielectric_dependent_pbe0_with_vibrations": 5.99}, "cations": {"Hf": {"anions_around": 5.857, "median_bond_angstrom": 2.08}, "P": {"anions_around": 4.0, "median_bond_angstrom": 1.544}}, "largest_force_left_ev_angstrom": 0.043, "structure_from_learned_potential": {"lattice_angstrom": [[11.511, 0.0, 0.0], [0.0, 11.511, 0.0], [0.0, 0.0, 11.511]], "sites_fractional": [["O", 0.2197, 0.8769, 0.8315], ["O", 0.7365, 0.5474, 0.4644], ["O", 0.9076, 0.5979, 0.0141], ["O", 0.3908, 0.794, 0.6669], ["O", 0.6081, 0.2807, 0.8174], ["O", 0.3726, 0.1684, 0.1084], ["Hf", 0.3268, 0.3353, 0.1235], ["Hf", 0.8499, 0.2865, 0.6134], ["Hf", 0.421, 0.5638, 0.9565], ["Hf", 0.4366, 0.917, 0.3541], ["Hf", 0.1976, 0.4219, 0.8268], ["Hf", 0.3146, 0.6589, 0.5171], ["Hf", 0.1043, 0.2039, 0.3458], ["N", 0.6163, 0.7453, 0.649], ["O", 0.2395, 0.4484, 0.656], ["O", 0.9866, 0.7602, 0.7406], ["Hf", 0.3681, 0.9786, 0.6612], ["N", 0.8107, 0.0369, 0.1308], ["O", 0.7129, 0.5342, 0.1018], ["Hf", 0.3403, 0.2821, 0.6329], ["O", 0.8812, 0.6458, 0.3172], ["O", 0.6218, 0.4628, 0.6997], ["P", 0.388, 0.4297, 0.4004], ["Hf", 0.9018, 0.1165, 0.8376], ["O", 0.8539, 0.4565, 0.66], ["O", 0.0575, 0.7728, 0.947], ["O", 0.5594, 0.4678, 0.908], ["O", 0.3646, 0.3486, 0.2962], ["O", 0.9039, 0.4519, 0.1858], ["O", 0.6777, 0.2085, 0.5881], ["P", 0.6709, 0.8671, 0.6998], ["Hf", 0.0012, 0.7212, 0.5735], ["O", 0.2333, 0.023, 0.0381], ["Hf", 0.1042, 0.1479, 0.6347], ["O", 0.0085, 0.5539, 0.4951], ["O", 0.0657, 0.064, 0.8007], ["N", 0.2101, 0.2511, 0.5045], ["O", 0.7362, 0.8401, 0.8128], ["Hf", 0.7525, 0.7152, 0.3916], ["O", 0.4266, 0.3897, 0.7578], ["O", 0.3525, 0.7761, 0.4008], ["N", 0.4349, 0.1408, 0.6939], ["O", 0.6455, 0.3443, 0.2801], ["Hf", 0.1567, 0.7196, 0.8052], ["O", 0.1774, 0.7001, 0.6162], ["O", 0.4519, 0.4682, 0.1177], ["O", 0.3104, 0.4089, 0.9653], ["Hf", 0.7016, 0.9982, 0.27], ["O", 0.2079, 0.2526, 0.7509], ["O", 0.2155, 0.0192, 0.6143], ["Hf", 0.8841, 0.9963, 0.4975], ["O", 0.8132, 0.3334, 0.4471], ["O", 0.7231, 0.08, 0.8586], ["P", 0.8379, 0.5038, 0.0773], ["O", 0.4539, 0.6046, 0.61], ["O", 0.7436, 0.9377, 0.6134], ["O", 0.5898, 0.8543, 0.3023], ["N", 0.9645, 0.1539, 0.0009], ["O", 0.0261, 0.9729, 0.1146], ["O", 0.0405, 0.3689, 0.3681], ["Hf", 0.0022, 0.3099, 0.085], ["O", 0.7543, 0.7814, 0.0266], ["O", 0.5716, 0.0984, 0.3286], ["O", 0.6412, 0.6542, 0.2651], ["O", 0.8265, 0.7174, 0.5613], ["O", 0.2699, 0.6004, 0.8695], ["Hf", 0.0986, 0.9538, 0.9406], ["Hf", 0.6112, 0.7645, 0.1297], ["Hf", 0.8862, 0.7468, 0.8968], ["P", 0.5537, 0.3994, 0.7945], ["N", 0.2767, 0.5051, 0.4349], ["O", 0.2184, 0.1092, 0.2482], ["Hf", 0.661, 0.23, 0.4075], ["P", 0.9461, 0.0803, 0.1228], ["O", 0.0573, 0.3717, 0.9233], ["Hf", 0.8969, 0.4798, 0.3781], ["O", 0.4824, 0.5198, 0.3661], ["Hf", 0.583, 0.49, 0.2261], ["O", 0.7849, 0.1077, 0.3888], ["O", 0.4446, 0.3507, 0.4952], ["O", 0.0197, 0.3135, 0.6157], ["Hf", 0.1334, 0.4175, 0.5196], ["O", 0.0008, 0.873, 0.5044], ["O", 0.3675, 0.9672, 0.2011], ["Hf", 0.7362, 0.5832, 0.64], ["N", 0.9781, 0.1793, 0.2162], ["O", 0.8005, 0.8885, 0.3722], ["O", 0.1601, 0.3331, 0.1513], ["O", 0.5663, 0.9476, 0.7322], ["O", 0.8645, 0.2833, 0.7948], ["O", 0.9065, 0.9376, 0.9132], ["P", 0.4876, 0.7041, 0.6936], ["O", 0.8451, 0.3964, 0.9954], ["O", 0.6076, 0.9384, 0.1014], ["O", 0.4379, 0.981, 0.5074], ["Hf", 0.7389, 0.9587, 0.9871], ["Hf", 0.9173, 0.456, 0.8306], ["Hf", 0.604, 0.1321, 0.7258], ["O", 0.4793, 0.691, 0.06], ["O", 0.0241, 0.105, 0.4624], ["O", 0.0631, 0.5423, 0.7884], ["O", 0.4896, 0.6705, 0.8201], ["O", 0.9045, 0.1108, 0.6462], ["O", 0.8146, 0.6078, 0.8078], ["P", 0.2943, 0.0652, 0.1475]]}, "structure_after_r2scan": {"lattice_angstrom": [[11.837, -0.156, -0.145], [-0.156, 11.491, 0.116], [-0.145, 0.116, 11.339]], "sites_fractional": [["O", 0.2113, 0.8727, 0.8452], ["O", 0.7338, 0.5427, 0.4567], ["O", 0.8934, 0.6051, 0.0295], ["O", 0.3998, 0.8038, 0.6653], ["O", 0.612, 0.2913, 0.8218], ["O", 0.3645, 0.1737, 0.1114], ["Hf", 0.3213, 0.338, 0.1301], ["Hf", 0.8596, 0.2799, 0.6073], ["Hf", 0.4177, 0.5628, 0.9538], ["Hf", 0.4494, 0.9268, 0.3503], ["Hf", 0.1919, 0.4225, 0.8287], ["Hf", 0.309, 0.675, 0.5211], ["Hf", 0.1103, 0.208, 0.3456], ["N", 0.6165, 0.7457, 0.6439], ["O", 0.2403, 0.4514, 0.6604], ["O", 0.9829, 0.758, 0.7422], ["Hf", 0.3783, 0.9878, 0.6553], ["N", 0.8163, 0.0279, 0.129], ["O", 0.7149, 0.502, 0.1123], ["Hf", 0.3399, 0.286, 0.6422], ["O", 0.8835, 0.6391, 0.31], ["O", 0.6142, 0.4751, 0.7028], ["P", 0.3794, 0.4449, 0.4049], ["Hf", 0.9037, 0.1083, 0.8349], ["O", 0.8448, 0.449, 0.6521], ["O", 0.0482, 0.7669, 0.952], ["O", 0.5593, 0.4747, 0.9156], ["O", 0.3473, 0.359, 0.3047], ["O", 0.9089, 0.4416, 0.1857], ["O", 0.6816, 0.208, 0.5873], ["P", 0.6758, 0.8687, 0.6893], ["Hf", 0.0008, 0.7194, 0.5755], ["O", 0.2272, 0.0235, 0.0424], ["Hf", 0.1087, 0.1487, 0.6374], ["O", 0.0096, 0.5526, 0.4973], ["O", 0.0638, 0.0594, 0.8021], ["N", 0.2074, 0.2576, 0.5091], ["O", 0.7393, 0.8408, 0.8059], ["Hf", 0.7598, 0.7074, 0.3809], ["O", 0.4283, 0.392, 0.7674], ["O", 0.3603, 0.7881, 0.4035], ["N", 0.4426, 0.1477, 0.7001], ["O", 0.625, 0.3358, 0.2902], ["Hf", 0.1492, 0.7179, 0.8126], ["O", 0.1741, 0.7088, 0.6211], ["O", 0.4516, 0.4637, 0.1185], ["O", 0.3026, 0.4116, 0.9694], ["Hf", 0.708, 0.9901, 0.2659], ["O", 0.2106, 0.2536, 0.759], ["O", 0.226, 0.0314, 0.6253], ["Hf", 0.8912, 0.9926, 0.4918], ["O", 0.818, 0.3277, 0.4382], ["O", 0.7277, 0.0797, 0.8565], ["P", 0.8366, 0.4958, 0.0802], ["O", 0.4458, 0.6122, 0.6076], ["O", 0.7528, 0.9291, 0.5996], ["O", 0.5917, 0.8496, 0.2985], ["N", 0.9641, 0.151, 0.9996], ["O", 0.0248, 0.969, 0.1193], ["O", 0.0424, 0.3701, 0.3683], ["Hf", 0.0029, 0.3069, 0.0848], ["O", 0.7401, 0.7767, 0.0225], ["O", 0.5793, 0.0834, 0.3302], ["O", 0.647, 0.6515, 0.2511], ["O", 0.8299, 0.7111, 0.5559], ["O", 0.2659, 0.6017, 0.869], ["Hf", 0.0944, 0.949, 0.9458], ["Hf", 0.601, 0.7673, 0.1249], ["Hf", 0.8815, 0.7427, 0.8981], ["P", 0.5537, 0.4075, 0.8012], ["N", 0.2735, 0.5221, 0.4352], ["O", 0.2188, 0.1053, 0.2542], ["Hf", 0.6697, 0.2179, 0.4061], ["P", 0.9482, 0.0751, 0.1238], ["O", 0.0543, 0.3673, 0.9213], ["Hf", 0.9032, 0.4757, 0.3757], ["O", 0.4771, 0.5259, 0.362], ["Hf", 0.5801, 0.4861, 0.2302], ["O", 0.7913, 0.1025, 0.3828], ["O", 0.4283, 0.3695, 0.5075], ["O", 0.0234, 0.3178, 0.6224], ["Hf", 0.1368, 0.4235, 0.52], ["O", 0.0032, 0.8711, 0.5023], ["O", 0.3677, 0.9716, 0.2012], ["Hf", 0.736, 0.58, 0.6344], ["N", 0.9805, 0.1742, 0.2181], ["O", 0.8075, 0.8823, 0.3643], ["O", 0.1574, 0.3262, 0.1566], ["O", 0.5798, 0.9555, 0.7151], ["O", 0.8652, 0.2751, 0.7902], ["O", 0.9045, 0.9335, 0.9145], ["P", 0.4901, 0.7087, 0.6904], ["O", 0.8508, 0.3984, 0.9887], ["O", 0.6104, 0.9422, 0.0951], ["O", 0.4323, 0.002, 0.4978], ["Hf", 0.7397, 0.9536, 0.9839], ["Hf", 0.9179, 0.4487, 0.8213], ["Hf", 0.6084, 0.1427, 0.7316], ["O", 0.4692, 0.6906, 0.059], ["O", 0.0298, 0.1063, 0.4645], ["O", 0.06, 0.5401, 0.7833], ["O", 0.4895, 0.6729, 0.8191], ["O", 0.9077, 0.1066, 0.6415], ["O", 0.8206, 0.6002, 0.8043], ["P", 0.2901, 0.0671, 0.1515]]}, "run_times": ["r²SCAN and HSE06 on the channel in our DFT code, 2 runs (3 to 12 atoms): 8 to 30 s each on 16 vCPUs (AMD EPYC, Intel Xeon).", "melt, quench and vibrations of the glass with PET-MAD, 6 runs (105 atoms): 2,264 to 3,047 s each on 4 vCPUs (AMD EPYC).", "r²SCAN relaxation of the glass in our DFT code, 6 runs (105 atoms): 192 to 1,246 s each on 16 vCPUs (AMD EPYC, Intel Xeon).", "levels of the glass in our DFT code, once with HSE06 and twice with dielectric-dependent PBE0, 6 runs (105 atoms): 442 to 782 s each on 16 vCPUs (AMD EPYC).", "melt and quench of the film with PET-MAD, 16 runs (126 atoms): 1,918 to 2,614 s each on 4 vCPUs (AMD EPYC).", "relaxation of the sheet on the film with PET-MAD and D3, 16 runs (162 atoms): 394 to 1,033 s each on 4 vCPUs (AMD EPYC, Intel Xeon).", "r²SCAN+rVV10 relaxation of the stack in our DFT code, 16 runs (162 atoms): 95 to 273 s each on 16 vCPUs (AMD EPYC)."]}